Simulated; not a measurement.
{"formula": "Cs3BiCl6", "space_group": "C2/c", "property": "refractive index and optical absorption", "method": {"name": "r²SCAN with spin–orbit coupling, by independent particles, with the shift that would give HSE06's gap without the coupling, and without excitons, local fields or phonons", "program": "dft", "known_error": "In our tests it missed 15 measured gaps of compounds of Tl, Pb or Bi by 0.4 eV on average, mostly too low, and eight refractive indices were 4% too high."}, "notes": ["Each transition is smeared by 0.1 eV, which limits how well an onset is placed.", "The remaining notes are on the crystal's structure and ground state.", "Without spin–orbit coupling, the gap in r²SCAN+rVV10 of a compound of Pb, Bi or Po can be far wider than the real one, as it is in PbTe and Bi₂Te₃.", "With spin–orbit coupling a gap in r²SCAN+rVV10 is usually too narrow, so it needn't be nearer the real one than the gap without."], "caution": "The crystal's structure or ground state is in some doubt; see the notes after the results.", "values": {"refractive_index_at_long_wavelengths": 1.81, "electronic_permittivity": 3.27, "refractive_index_at_589_nm": 1.87, "refractive_index_at_589_nm_by_polarisation": {"at 10° from c": 1.86, "along b": 1.86, "at 20° from a": 1.88}, "birefringence_at_long_wavelengths": 0.016, "birefringence_at_589_nm": 0.018, "abbe_number": 18, "onset_of_direct_absorption_at_1_per_μm_eV": 3.78, "onset_above_band_gap_eV": 0.06, "onset_of_direct_absorption_at_10_per_μm_eV": 3.88, "direct_absorption_at_589_nm_per_μm": 0, "efficiency_of_an_ideal_solar_cell_0.5_μm_thick_by_direct_absorption_percent": 0.4}, "measured": ["Measured: refractive index 1.754 (at 589 nm, greatest principal value).", "Measured: refractive index 1.734 (at 589 nm, least principal value)."], "structure": {"cell": {"a": 27.049, "b": 8.132, "c": 12.932, "beta": 99.4}, "sites": [["Cs", "8f", 0.0504, 0.2429, 0.9309], ["Cs", "8f", 0.1551, 0.1837, 0.6456], ["Cs", "8f", 0.1596, 0.3175, 0.2966], ["Bi", "4c", 0.25, 0.25, 0], ["Bi", "4e", 0, 0.2836, 0.25], ["Cl", "8f", 0.0567, 0.0459, 0.1804], ["Cl", "8f", 0.0587, 0.2734, 0.4393], ["Cl", "8f", 0.0572, 0.4683, 0.6891], ["Cl", "8f", 0.1728, 0.0488, 0.9186], ["Cl", "8f", 0.1746, 0.4539, 0.033], ["Cl", "8f", 0.2498, 0.11, 0.1913]], "relaxed_in": "r²SCAN+rVV10", "starting_structure": "a measured one from the Crystallography Open Database"}, "ground_state": {"method": "r²SCAN+rVV10", "program": "dft", "energy_above_hull_meV_per_atom": 0, "magnetic_order": "none"}, "notes_on_the_results": {"notes": ["Every transition is moved up by 0.52 eV, which without the coupling would make the least direct gap 4.68 eV, as in HSE06. The coupling narrows r²SCAN's least direct gap by 0.95 eV, to 3.20 eV, which the shift makes 3.73 eV. It narrows r²SCAN's band gap by 0.96 eV, and the same change turns the 4.67 eV in HSE06 into 3.71 eV.", "The polarisations' onsets lie close together: their spread, from where one reaches 1 per μm to where all do, is 0.01 eV.", "Up to 11 eV, the mean ε₂, smoothed by 0.1 eV, has peaks of 3.3 at 4.0 eV, 3.2 at 5.5 eV, 3.6 at 7.2 eV and 2.8 at 9.7 eV.", "Without the coupling, by the same functional and shift, absorption would reach 1 per μm at 4.83 eV, which is 0.16 eV above its band gap of 4.67 eV; the spread between polarisations would be 0.11 eV; the index at 589 nm would be 1.83; the Abbe number would be 25.7; a film's efficiency would be 0.0%.", "The remaining notes are on the crystal's structure and ground state.", "The ground state's band edges weren't searched for again with spin–orbit coupling, so its gap with that may be too wide."]}, "run_times": {"this_property": ["r²SCAN single point, 2 runs (40 atoms): 11 s (9 k-points) and 19 s (36 k-points) on 16 vCPUs (AMD EPYC).", "r²SCAN single point with band energies, 2 runs (40 atoms, 9 k-points): 19 s (bands at 14 k-points) and 39 s (bands at 31 k-points) on 16 vCPUs (AMD EPYC).", "HSE06 single point with band energies (40 atoms, 6 k-points, bands at 5 k-points): 48 s on 32 vCPUs (AMD EPYC).", "r²SCAN+SOC single point with band energies (40 atoms, 9 k-points, with a search for the band edges over many further k-points): 51 s on 16 vCPUs (AMD EPYC).", "r²SCAN+SOC single point with independent-particle optics (40 atoms, 9 k-points, 72-point k-mesh for the optics, 810 bands): 12 min on 16 vCPUs (AMD EPYC).", "r²SCAN single point with independent-particle optics, 2 runs (40 atoms, 405 bands): 76 s (15 k-points, k·p interpolation between the k-points) and 1.9 min (9 k-points, 72-point k-mesh for the optics) on 16 vCPUs.", "Together these used 5.1 vCPU-hours."]}}